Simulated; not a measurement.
{"formula": "Cs4BrCl3", "space_group": "Cmmm", "property": "effective masses", "method": {"name": "r²SCAN+rVV10 without spin–orbit coupling or phonons, as the bare bands' conductivity masses, averaged over each edge's carriers at 300 K", "program": "The DFT code and BoltzTraP2 26.3.1", "known_error": "We have no test on bands as narrow as its holes', whose masses depend strongly on the functional, and whose real carriers often hop as small polarons, while in our tests the electrons' masses of 12 semiconductors were 8% off HSE06's."}, "notes": ["A carrier's mass is the harmonic mean over directions.", "The distance to the next band is the least at one k-point, among the states within 0.1 eV of the edge.", "The remaining notes are on the crystal's structure and ground state.", "The gap of a halide in r²SCAN+rVV10 is typically 25 to 35% too narrow, by our tests."], "values": {"electron_mass_mₑ": 0.41, "electron_density_of_states_mass_mₑ": 0.4, "effective_density_of_conduction_states_at_300_K_per_cm3": 6.5e+18, "conduction_bottom_at": "Γ", "distance_to_the_next_conduction_band_eV": 0.3, "hole_mass_mₑ": 5.1, "hole_masses_by_direction_mₑ": {"along c": 4.1, "along b": 5.7, "along a": 5.9}, "hole_density_of_states_mass_mₑ": 10, "effective_density_of_valence_states_at_300_K_per_cm3": 8e+20, "valence_top_at": "Γ", "distance_to_the_next_valence_band_eV": 0.0}, "structure": {"cell": {"a": 9.9, "b": 14, "c": 4.949}, "sites": [["Cs", "4g", 0.2416, 0, 0], ["Cs", "4j", 0, 0.2459, 0.5], ["Br", "2c", 0.5, 0, 0.5], ["Cl", "2d", 0, 0, 0.5], ["Cl", "4e", 0.25, 0.25, 0]], "relaxed_in": "r²SCAN+rVV10", "starting_structure": "a calculated one from the Alexandria database"}, "ground_state": {"method": "r²SCAN+rVV10", "program": "dft", "energy_above_hull_meV_per_atom": 43, "magnetic_order": "none"}, "run_times": {"this_property": ["r²SCAN+rVV10 single point with band energies, 3 runs (8 atoms, 32 k-points): from 8 s (bands at 1 k-point) to 19 s (bands at 33 k-points) on 4 vCPUs (Intel Xeon), summing to 41 s.", "r²SCAN+rVV10 single point with band energies, 4 runs (8 atoms, 32 k-points): from 9 s (bands at 258 k-points) to 25 s (bands at 320 k-points) on 16 vCPUs (Intel Xeon), summing to 66 s.", "BoltzTraP2, band interpolation and Boltzmann transport (8 atoms, 11 bands, 491 irreducible k-points): 11 s on 4 vCPUs (AMD EPYC).", "Together these used 21 vCPU-minutes."]}}